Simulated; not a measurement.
{"formula": "Rb2PdF4", "space_group": "P4/mmm", "property": "phonon spectrum", "method": {"name": "harmonic phonons by finite displacements in r²SCAN", "program": "The DFT code for the forces and phonopy 4.13 for the interpolation, with our own scripts for the force constants and sums", "known_error": "In our tests of r²SCAN on insulators without moments, the highest optical frequency at Γ, without any longitudinal shift, was typically 1.3% from the measured one (91 crystals) and the entropy at 298 K 1.2% (62), with nine in ten within about 6 and 4%, but one soft polar mode was 30% too low."}, "notes": ["The force constants are from frozen waves at 7 distinct wavevectors, on a superlattice that is at least 14 Å across.", "The LO–TO splitting is from Born charges and ε∞ found by perturbation theory with r²SCAN.", "The optical frequencies at Γ are without the shift of the longitudinal modes.", "The sums over the modes are given whether or not the crystal survives to each temperature, and leave out anharmonicity and thermal expansion.", "An instability between the calculated wavevectors could be missed, as could a weak one to a uniform strain.", "The Debye temperature is that of a Debye spectrum with the same mean frequency, and can lie far from the usual one, which rests on the sound waves.", "The dispersion's lines are in the reciprocal axes of the conventional cell, and run from Γ up to the wave that doubles the primitive cell. A point with * is interpolated, which is least sure for the lowest branches, and can make a real mode imaginary. At ζ = 0 the longitudinal modes have their shift for that direction.", "The remaining notes are on the crystal's structure and ground state.", "In our tests on compounds of Rh, Ir, Pd, Pt or Au with oxygen or a halogen, the gap in r²SCAN was typically 30 to 50% narrower than HSE06's, which may itself be too wide."], "structure": {"cell": {"a": 6.313, "c": 3.664}, "sites": [["Rb", "2e", 0, 0.5, 0.5], ["Pd", "1a", 0, 0, 0], ["F", "4j", 0.2207, 0.2207, 0]], "relaxed_in": "r²SCAN", "starting_structure": "a calculated one, made by putting other elements into a structure from the Materials Project or the Crystallography Open Database and relaxing it with the learned potential PET-OMat"}, "values": {"has_imaginary_modes": false, "highest_frequency_cm-1": 553, "optical_frequencies_at_gamma_cm-1": [75, 76, 76, 101, 109, 109, 116, 116, 136, 191, 230, 256, 256, 267, 443, 505, 516, 516], "highest_longitudinal_frequency_at_gamma_cm-1": 552, "frequencies_at_zone_boundary_cm-1": {"M": [19, 50, 50, 73, 79, 84, 84, 89, 121, 123, 123, 145, 195, 230, 233, 268, 268, 461, 502, 530, 530], "X": [36, 41, 52, 56, 58, 94, 101, 106, 109, 112, 125, 141, 193, 230, 254, 266, 269, 448, 503, 509, 553], "A": [41, 46, 66, 66, 66, 82, 108, 119, 119, 143, 150, 150, 204, 232, 236, 254, 254, 454, 487, 511, 511], "Z": [50, 50, 71, 71, 79, 79, 87, 106, 128, 130, 135, 135, 206, 237, 252, 259, 259, 441, 491, 512, 512], "R": [54, 57, 62, 70, 70, 79, 100, 116, 119, 135, 137, 151, 205, 237, 241, 255, 258, 446, 489, 506, 520]}, "dispersion_cm-1": {"(ζ, 0, 0)": {"ζ = 0": [0, 0, 0, 75, 76, 79, 101, 109, 116, 116, 136, 136, 191, 230, 256, 265, 267, 443, 505, 516, 552], "ζ = 1/8*": [11, 11, 21, 73, 74, 80, 99, 109, 115, 118, 134, 137, 192, 230, 255, 265, 268, 444, 505, 515, 552], "ζ = 1/4*": [21, 23, 39, 67, 69, 84, 96, 109, 114, 122, 127, 139, 192, 230, 255, 266, 268, 446, 504, 513, 553], "ζ = 3/8*": [31, 34, 52, 59, 62, 91, 95, 109, 113, 116, 124, 141, 193, 230, 255, 266, 269, 448, 504, 510, 553], "ζ = 1/2": [36, 41, 52, 56, 58, 94, 101, 106, 109, 112, 125, 141, 193, 230, 254, 266, 269, 448, 503, 509, 553]}, "(ζ, ζ, 0)": {"ζ = 0": [0, 0, 0, 75, 76, 79, 101, 109, 116, 116, 136, 136, 191, 230, 256, 265, 267, 443, 505, 516, 552], "ζ = 1/8*": [16, 18, 28, 72, 73, 81, 97, 106, 117, 118, 134, 138, 192, 230, 253, 266, 268, 446, 504, 517, 549], "ζ = 1/4*": [29, 31, 54, 63, 67, 86, 88, 99, 120, 121, 128, 141, 193, 230, 247, 268, 268, 451, 503, 522, 541], "ζ = 3/8*": [26, 44, 54, 71, 74, 79, 90, 91, 122, 123, 123, 144, 195, 230, 238, 268, 269, 458, 502, 527, 533], "ζ = 1/2": [19, 50, 50, 73, 79, 84, 84, 89, 121, 123, 123, 145, 195, 230, 233, 268, 268, 461, 502, 530, 530]}, "(0, 0, ζ)": {"ζ = 0": [0, 0, 0, 75, 76, 76, 109, 109, 116, 116, 126, 136, 191, 256, 256, 260, 267, 443, 505, 516, 516], "ζ = 1/8*": [20, 20, 34, 74, 74, 82, 104, 104, 120, 120, 126, 136, 194, 256, 256, 259, 262, 443, 502, 516, 516], "ζ = 1/4*": [37, 37, 63, 68, 68, 95, 96, 96, 125, 127, 127, 134, 199, 251, 256, 257, 257, 443, 497, 515, 515], "ζ = 3/8*": [49, 49, 66, 66, 82, 87, 87, 103, 126, 131, 132, 132, 204, 241, 253, 258, 258, 442, 492, 513, 513], "ζ = 1/2": [50, 50, 71, 71, 79, 79, 87, 106, 128, 130, 135, 135, 206, 237, 252, 259, 259, 441, 491, 512, 512]}}, "density_of_states": {"bin_width_cm-1": 40, "percent_of_modes": [4, 20, 19, 14, 3, 7, 14, 0, 0, 0, 0, 5, 11, 4]}, "mean_frequency_cm-1": 204, "mean_frequency_by_element_cm-1": {"Rb": 82, "Pd": 182, "F": 270}, "debye_temperature_of_the_mean_frequency_K": 391, "widest_gap_cm-1": 172, "branch_groups": [{"branches": 12, "range_cm-1": [0, 151], "kinetic_energy_percent": {"Rb": 50, "F": 33, "Pd": 17}}, {"branches": 1, "range_cm-1": [191, 206], "kinetic_energy_percent": {"F": 100}}, {"branches": 4, "range_cm-1": [230, 269], "kinetic_energy_percent": {"F": 90}}, {"branches": 1, "range_cm-1": [441, 461], "kinetic_energy_percent": {"F": 100}}, {"branches": 3, "range_cm-1": [487, 553], "kinetic_energy_percent": {"F": 81, "Pd": 19}}], "zero_point_energy_meV_per_atom": 37.9, "vibrational_free_energy_meV_per_atom": {"50 K": 37, "100 K": 32, "200 K": 11, "298 K": -20, "600 K": -156, "1000 K": -394}, "vibrational_entropy_J_per_K_mol_atoms": {"50 K": 5.5, "100 K": 13.7, "200 K": 25.9, "298 K": 34.4, "600 K": 50.7, "1000 K": 63.2}, "isochoric_heat_capacity_J_per_K_mol_atoms": {"50 K": 8.7, "100 K": 14.8, "200 K": 20.2, "298 K": 22.3, "600 K": 24.2, "1000 K": 24.7}, "isochoric_specific_heat_at_298_K_J_per_g_K": 0.442, "mean_on_site_force_constant_N_per_m": {"Rb": 40, "Pd": 402, "F": 108}, "rms_displacement_along_one_axis_at_298_K_Å": {"Rb": 0.151, "Pd": 0.121, "F": 0.15}, "rms_displacement_along_one_axis_at_0_K_Å": {"Rb": 0.054, "Pd": 0.043, "F": 0.071}, "rms_displacement_by_axis_at_298_K_Å": {"Rb": {"c": 0.131, "perpendicular to c": 0.16}, "Pd": {"c": 0.126, "perpendicular to c": 0.118}, "F": {"c": 0.172, "perpendicular to c": 0.138}}}, "ground_state": {"method": "r²SCAN", "program": "dft", "energy_above_hull_meV_per_atom": 0, "magnetic_order": "none"}, "notes_on_the_results": {"notes": ["The zone's boundary is listed only where a wave doubles the cell. The softest mode there has 87% of its kinetic energy on Rb and 13% on F, and moves the atoms mostly perpendicular to c. Rb moves furthest."]}, "run_times": {"this_property": ["r²SCAN single point, 7 runs (7 atoms, 256 k-points): 16 to 33 s each on 4 vCPUs, summing to 3.3 min.", "r²SCAN single point, 21 runs: from 10 s (14 atoms, 128 k-points) to 31 s (28 atoms, 64 k-points) on 16 vCPUs, summing to 6.0 min.", "r²SCAN DFPT permittivity and Born charges with their ground state (7 atoms, 90 k-points, further k-points of its own for the field's response): 29 s on 4 vCPUs (Intel Xeon).", "phonopy, phonon spectrum and thermal properties from given force constants (7 atoms): 1 s on 4 vCPUs (AMD EPYC).", "phonopy, phonon density of states from given force constants (7 atoms): 1 s on 4 vCPUs (AMD EPYC).", "phonopy, phonon dispersion from given force constants (7 atoms): 1 s on 4 vCPUs (Intel Xeon).", "Together these used 1.9 vCPU-hours."]}}